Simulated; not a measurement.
{"conductor": "Os (hcp)", "space_group": "P6_3/mmc (194)", "shape": "a free-standing (11-20) film", "atoms_in_the_bare_cut's_repeat": "Os26", "nominal_thickness_nm_at_r²SCAN's_lattice": 1.78, "series": ["The (11-20) films of Os (hcp)", "Conductors' bare films of about 1.8 nm in thickness"], "about": "The ballistic conductance counts the channels that are open along the current, with the atoms at rest. It's the most that this perfect periodic structure could pass, with ideal contacts, and isn't a resistivity: a real line conducts far less once it's longer than a mean free path, and roughness can scatter its surface's states most.", "method": "Plane-wave PAW DFT in VASP, in r²SCAN, PBEsol, RPBE and PBEsol+SOC, at 450 eV, with the datasets Os, about 15 Å of vacuum and no dipole correction. The structure is r²SCAN's, and in PBEsol and RPBE it's scaled evenly to that method's own bulk volume, without being relaxed again. PBEsol+SOC adds spin–orbit coupling to PBEsol's converged potential, without further self-consistency. The self-consistent run, which gives the work function, has a Gaussian smearing of 0.06 eV, and k-points that span 60 Å or more. In its fixed potential we took the bands and their slopes at 110 k-points in r²SCAN. Our own script then continued each level linearly across its cell of that mesh, found the chemical potential at 300 K, and averaged the number of open channels over the electrons' energies. The bulk's values are calculated likewise, along the same direction. The nominal thickness is that of a layer that holds the conductor's atoms at the bulk's mean volume for an atom. The excess energy is at 0 K, over as much of the bulk crystal as its atoms make. 1 fΩ m² is 10⁻¹⁵ Ω m², and one quantum is 77.5 µS.", "structure_found_by": "It's a flat cut through the crystal. It keeps r²SCAN's bulk lattice along its plane, in the shortest repeat. PBEsol relaxed all its atoms, both as cut and from a shaken start with no symmetry. The shaken one ended no lower, to within 8 meV, so r²SCAN then relaxed the other. Longer repeats and other packings weren't searched, so it needn't be the lowest form, and a real film might reconstruct or break up. r²SCAN's relaxation has 0.1 eV of smearing, and k-points that span 40 Å or more. With those it also tried a start with parallel moments and one with mixed signs. The cell is 0.049 eV lower with moments, so it was relaxed again with them, and the other methods start from those. Each method's final run also started from larger moments, whose state is taken, with no further relaxation, if it's over 3 meV lower. Another magnetic order may be lower still.", "tests": "Our sums gave free electrons' exact conductance within 1% in one, two and three dimensions, but they can miscount at a node or a small gap, usually upwards, unless the mesh there is very fine. Several metals' bulk conductances are within about 1% of those that a second code, our DFT code, gave by another method, and CoSi's and CuAl2's within 3%. A finer mesh moved most tested bulks' by at most about 1%. In seven films, of Cu, Ru, Mo, NiAl, MoP, CoSi and NbAs, a cutoff of 600 eV, 5 Å more vacuum, denser k-points or a finer mesh for the bands moved r²SCAN's conductance by at most 1.1%, its excess energy by 0.4% and its work function by 0.03 eV (0.7%). ", "lab_check": "The conductance hasn't been checked against measurements. The work functions missed our check, on 24 clean faces of ten elements, in films of 1.5 nm or more, against Derry, Kern and Worth's recommended values (as arXiv:1902.07811 quotes them). On average r²SCAN's were 0.28 eV (5.9%) off, PBEsol's 0.20 eV (4.2%) and RPBE's 0.41 eV (8.7%), mostly too low, where our mark was 5%. Their changes between faces were 38 to 43% off, against a mark of 35%, though about 89% had the right sign.", "doubts": ["Some of these results are doubtful; see the notes after them."], "results": {"r²SCAN": {"ballistic_conductance_along": {"[0001]": {"in_quanta_of_2e2_over_h_per_nm_of_width": 22.0, "per_area_of_the_cross_section_per_fOhm_m2": 0.958, "the_bulk's_per_fOhm_m2": 1.44, "over_the_bulk's": 0.666, "quanta_with_the_chemical_potential_shifted_by_eV": {"-0.2": 23.4, "-0.1": 22.2, "+0.1": 21.5, "+0.2": 20.7}, "percent_in_the_up_spin": 54, "conductivity_over_the_bulk's_if_all_states_had_one_lifetime": 0.408}, "[1-100]": {"in_quanta_of_2e2_over_h_per_nm_of_width": 14.1, "per_area_of_the_cross_section_per_fOhm_m2": 0.615, "the_bulk's_per_fOhm_m2": 1.12, "over_the_bulk's": 0.547, "quanta_with_the_chemical_potential_shifted_by_eV": {"-0.2": 13.7, "-0.1": 13.7, "+0.1": 13.8, "+0.2": 16.3}, "percent_in_the_up_spin": 51, "conductivity_over_the_bulk's_if_all_states_had_one_lifetime": 0.236}}, "density_of_states_at_the_chemical_potential_per_eV_and_atom_of_the_conductor": 0.748, "the_bulk's_density_of_states": 0.577, "work_function_eV": 4.71, "excess_energy_eV_per_atom": 0.43, "excess_energy_per_nominal_surface_J_m2": 4.37, "moments_in_the_atoms'_spheres_muB": {"least": -0.01, "most": 0.54, "sum": 2.46}}, "PBEsol": {"lengths_scaled_by": 0.9967, "ballistic_conductance_along": {"[0001]": {"in_quanta_of_2e2_over_h_per_nm_of_width": 22.4, "per_area_of_the_cross_section_per_fOhm_m2": 0.979, "the_bulk's_per_fOhm_m2": 1.45, "over_the_bulk's": 0.678, "quanta_with_the_chemical_potential_shifted_by_eV": {"-0.2": 21.4, "-0.1": 22.5, "+0.1": 23.3, "+0.2": 22.1}, "conductivity_over_the_bulk's_if_all_states_had_one_lifetime": 0.396}, "[1-100]": {"in_quanta_of_2e2_over_h_per_nm_of_width": 14.6, "per_area_of_the_cross_section_per_fOhm_m2": 0.637, "the_bulk's_per_fOhm_m2": 1.14, "over_the_bulk's": 0.561, "quanta_with_the_chemical_potential_shifted_by_eV": {"-0.2": 13.4, "-0.1": 14.9, "+0.1": 16.0, "+0.2": 16.3}, "conductivity_over_the_bulk's_if_all_states_had_one_lifetime": 0.201}}, "density_of_states_at_the_chemical_potential_per_eV_and_atom_of_the_conductor": 0.928, "the_bulk's_density_of_states": 0.59, "work_function_eV": 4.88, "excess_energy_eV_per_atom": 0.45, "excess_energy_per_nominal_surface_J_m2": 4.6, "moments_in_the_atoms'_spheres_muB": "none"}, "RPBE": {"lengths_scaled_by": 1.0085, "ballistic_conductance_along": {"[0001]": {"in_quanta_of_2e2_over_h_per_nm_of_width": 22.9, "per_area_of_the_cross_section_per_fOhm_m2": 0.989, "the_bulk's_per_fOhm_m2": 1.41, "over_the_bulk's": 0.699, "quanta_with_the_chemical_potential_shifted_by_eV": {"-0.2": 21.7, "-0.1": 22.1, "+0.1": 23.3, "+0.2": 21.2}, "percent_in_the_up_spin": 49, "conductivity_over_the_bulk's_if_all_states_had_one_lifetime": 0.409}, "[1-100]": {"in_quanta_of_2e2_over_h_per_nm_of_width": 14.7, "per_area_of_the_cross_section_per_fOhm_m2": 0.636, "the_bulk's_per_fOhm_m2": 1.12, "over_the_bulk's": 0.569, "quanta_with_the_chemical_potential_shifted_by_eV": {"-0.2": 13.8, "-0.1": 14.3, "+0.1": 15.7, "+0.2": 16.2}, "percent_in_the_up_spin": 49, "conductivity_over_the_bulk's_if_all_states_had_one_lifetime": 0.213}}, "density_of_states_at_the_chemical_potential_per_eV_and_atom_of_the_conductor": 1.0, "the_bulk's_density_of_states": 0.629, "work_function_eV": 4.62, "excess_energy_eV_per_atom": 0.385, "excess_energy_per_nominal_surface_J_m2": 3.85, "moments_in_the_atoms'_spheres_muB": {"least": 0.0, "most": 0.18, "sum": 0.84}}, "PBEsol+SOC": {"lengths_scaled_by": 0.9967, "ballistic_conductance_along": {"[0001]": {"in_quanta_of_2e2_over_h_per_nm_of_width": 17.7, "per_area_of_the_cross_section_per_fOhm_m2": 0.771, "the_bulk's_per_fOhm_m2": 1.39, "over_the_bulk's": 0.553, "quanta_with_the_chemical_potential_shifted_by_eV": {"-0.2": 17.5, "-0.1": 17.7, "+0.1": 17.9, "+0.2": 17.7}, "conductivity_over_the_bulk's_if_all_states_had_one_lifetime": 0.284}, "[1-100]": {"in_quanta_of_2e2_over_h_per_nm_of_width": 11.2, "per_area_of_the_cross_section_per_fOhm_m2": 0.491, "the_bulk's_per_fOhm_m2": 1.09, "over_the_bulk's": 0.45, "quanta_with_the_chemical_potential_shifted_by_eV": {"-0.2": 11.4, "-0.1": 11.7, "+0.1": 11.2, "+0.2": 11.4}, "conductivity_over_the_bulk's_if_all_states_had_one_lifetime": 0.131}}, "density_of_states_at_the_chemical_potential_per_eV_and_atom_of_the_conductor": 0.959, "the_bulk's_density_of_states": 0.603}}, "agreement_on_the_conductance_per_area": {"[0001]": {"range_across_methods_as_percent_of_their_mean": 24, "it_is": "below the bulk's in every method"}, "[1-100]": {"range_across_methods_as_percent_of_their_mean": 25, "it_is": "below the bulk's in every method"}}, "inside_the_film": {"about": "In r²SCAN. The shares of the conductance along [0001] weigh each state by its projections on the atoms' spheres, which favour d orbitals.", "layers": 13, "spacings_of_the_top_layers_in_the_bulk_and_here_A": [[1.37, 1.246], [1.37, 1.375], [1.37, 1.375]], "percent_of_the_conductance_by_layer_from_the_top": [["Os2", 10.8], ["Os2", 7.5], ["Os2", 7.3], ["Os2", 7.2], ["Os2", 7.0], ["Os2", 6.9], ["Os2", 6.7], ["Os2", 6.9], ["Os2", 7.0], ["Os2", 7.2], ["Os2", 7.3], ["Os2", 7.5], ["Os2", 10.8]]}, "structure_in_r²SCAN": {"repeat_A": [[4.3192, 0.0, 0.0], [0.0, 4.7467, 0.0]], "currents'_directions": {"[0001]": [1.0, 0.0, 0.0], "[1-100]": [0.0, 1.0, 0.0]}, "atoms_A": [["Os", 5.399, 0.692, 7.594], ["Os", 3.239, -0.692, 7.594], ["Os", 5.399, 3.09, 8.841], ["Os", 3.239, 1.657, 8.841], ["Os", 5.399, 0.789, 10.216], ["Os", 3.239, -0.789, 10.216], ["Os", 5.399, 3.158, 11.591], ["Os", 3.239, 1.589, 11.591], ["Os", 5.399, 0.789, 12.959], ["Os", 3.239, -0.789, 12.959], ["Os", 5.399, 3.167, 14.331], ["Os", 3.239, 1.579, 14.331], ["Os", 5.399, 0.784, 15.7], ["Os", 3.239, -0.784, 15.7], ["Os", 5.399, 3.167, 17.069], ["Os", 3.239, 1.579, 17.069], ["Os", 5.399, 0.789, 18.441], ["Os", 3.239, -0.789, 18.441], ["Os", 5.399, 3.158, 19.809], ["Os", 3.239, 1.589, 19.809], ["Os", 5.399, 0.789, 21.184], ["Os", 3.239, -0.789, 21.184], ["Os", 5.399, 3.09, 22.559], ["Os", 3.239, 1.657, 22.559], ["Os", 5.399, 0.692, 23.806], ["Os", 3.239, -0.692, 23.806]], "their_moments_muB": [0.53, 0.53, 0.04, 0.04, 0.03, 0.03, 0.01, 0.01, 0.0, 0.0, 0.01, 0.01, -0.01, -0.01, 0.01, 0.01, 0.0, 0.0, 0.01, 0.01, 0.03, 0.03, 0.04, 0.04, 0.53, 0.53]}, "notes_on_the_results": {"doubts": ["The density hadn't fully settled in the relaxation's last step, so the structure and the moments that are listed with it are less sure.", "It has moments in r²SCAN, unlike the bulk in these runs. r²SCAN tends to overestimate a metal's moments, so they may be too large or spurious.", "The methods differ by over half on the largest moment, which is part of their spread."]}, "run_times": ["r²SCAN relaxation of a bulk crystal, in VASP, 2 runs (2 atoms): 18 to 80 s each on 16 vCPUs (AMD EPYC, Intel Xeon).", "r²SCAN bands of a bulk crystal, in VASP (2 atoms): 145 s on 16 vCPUs (AMD EPYC).", "PBEsol relaxation of a bulk crystal, in VASP, 2 runs (2 atoms): 9 to 31 s each on 16 vCPUs (AMD EPYC, Intel Xeon).", "PBEsol bands of a bulk crystal, in VASP (2 atoms): 44 s on 16 vCPUs (Intel Xeon).", "RPBE relaxation of a bulk crystal, in VASP, 2 runs (2 atoms): 13 to 30 s each on 16 vCPUs (AMD EPYC, Intel Xeon).", "RPBE bands of a bulk crystal, in VASP (2 atoms): 77 s on 16 vCPUs (AMD EPYC).", "PBEsol bands with spin–orbit coupling of a bulk crystal, in VASP (2 atoms): 180 s on 16 vCPUs (Intel Xeon).", "PBEsol relaxation of a film, in VASP, 2 runs (26 atoms): 775 to 903 s each on 32 vCPUs (AMD EPYC, Intel Xeon).", "r²SCAN relaxation of a film, in VASP, 2 runs (26 atoms): 1,066 to 6,139 s each on 32 vCPUs (AMD EPYC, Intel Xeon).", "r²SCAN single point of a film, in VASP, 3 runs (26 atoms): 1,729 to 7,259 s each on 32 vCPUs (AMD EPYC).", "r²SCAN bands of a film, in VASP (26 atoms): 8,187 s on 32 vCPUs (AMD EPYC).", "r²SCAN single point of a bulk crystal, in VASP (2 atoms): 120 s on 16 vCPUs (AMD EPYC).", "PBEsol bands of a film, in VASP (26 atoms): 2,907 s on 32 vCPUs (Intel Xeon).", "PBEsol single point of a film, in VASP (26 atoms): 1,585 s on 32 vCPUs (AMD EPYC).", "PBEsol single point of a bulk crystal, in VASP (2 atoms): 35 s on 16 vCPUs (Intel Xeon).", "RPBE bands of a film, in VASP (26 atoms): 3,797 s on 32 vCPUs (Intel Xeon).", "RPBE single point of a film, in VASP (26 atoms): 901 s on 32 vCPUs (Intel Xeon).", "RPBE single point of a bulk crystal, in VASP (2 atoms): 25 s on 16 vCPUs (AMD EPYC).", "PBEsol bands with spin–orbit coupling of a film, in VASP (26 atoms): 4,516 s on 32 vCPUs (Intel Xeon)."]}